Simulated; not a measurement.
{"formula": "Mg2Si", "space_group": "Fm-3m", "property": "a first look at the phonon spectrum and its stability", "method": {"name": "harmonic phonons in a learned potential, starting from the crystal as relaxed in r²SCAN", "program": "the learned potential PET-OMat", "settings": {"potential": "PET-OMat"}, "run_in": "PET-OMat", "by_quantity": ["standard entropy: PET-OMat, harmonic, on a structure that the potential relaxed and DFT didn't, at 298 K", "heat capacity: PET-OMat, harmonic, at constant volume, on a structure that the potential relaxed and DFT didn't, at 298 K", "highest phonon at Γ without LO–TO splitting: PET-OMat, harmonic, on a structure that the potential relaxed and DFT didn't"], "in_general": "The potential, and not DFT, relaxes the crystal. Force constants come from moving each atom in a supercell. A potential has no electric fields or spins, so the LO–TO splitting is missing. In PET-MAD, 14 of 217 non-magnetic crystals known at room temperature have imaginary modes, and nine in ten of the stable ones' entropies lie within 8% of measured ones (CRC Handbook; Robie and Hemingway, 1995). The potential gives the forces, and no DFT is run. Our own scripts relax the crystal, and find the force constants and frequencies at the calculated wavevectors. phonopy interpolates, and the scripts sum over its modes."}, "notes": ["Dispersion: every mode's frequency in cm⁻¹ along three lines from Γ, in the reciprocal axes of the conventional cell, up to the wave that doubles the primitive cell. A point with * is interpolated."], "structure": {"cell": {"a": 6.338}, "sites": [["Mg", "8c", 0.25, 0.25, 0.25], ["Si", "4a", 0, 0, 0]], "relaxed_in": "r²SCAN", "starting_structure": "a measured one from the Crystallography Open Database"}, "values": {"has_no_imaginary_phonon_by_a_learned_potential": true, "lowest_optical_phonon_at_Γ_(negative_if_imaginary)_by_a_learned_potential_in_cm⁻¹": 257, "highest_phonon_at_Γ_without_the_LO_shift_by_a_learned_potential_in_cm⁻¹": 276, "lowest_phonon_among_the_waves_that_double_the_cell_(negative_if_imaginary)_by_a_learned_potential_in_cm⁻¹": 127, "most_imaginary_phonon_(negative_or_0_if_there_is_none)_by_a_learned_potential_in_cm⁻¹": 0, "top_of_the_phonon_spectrum_by_a_learned_potential_in_cm⁻¹": 334, "mean_phonon_frequency_by_a_learned_potential_in_cm⁻¹": 223, "ratio_of_the_lowest_phonon_gap's_upper_edge_to_its_lower_(1_if_there_is_no_gap)_by_a_learned_potential": 1, "zero-point_energy_by_a_learned_potential_in_meV_per_atom": 41.5, "vibrational_entropy_at_298_K_by_a_learned_potential_in_J/(K·mol_of_atoms)": 25.6, "harmonic_heat_capacity_at_298_K_by_a_learned_potential_in_J/(K·mol_of_atoms)": 22.5}, "notes_on_the_results": {"notes": ["Harmonic phonons in the learned potential PET-OMat, which learned PBE, from moving each atom in a supercell at least 18 Å across. The potential itself relaxed the crystal, to 21.51 Å³ per atom, and every value here is for that structure, which DFT didn't relax. The potential has no electric fields, so a polar insulator's LO–TO splitting is missing, and the top of its spectrum may be too low.", "Stability: no mode is imaginary at the wavevectors that were calculated, and the interpolation finds none between them, though it can miss a weak instability to a uniform strain.", "At Γ the optical modes are at 257 (×3) and 276 (×3) cm⁻¹. The whole spectrum's top is 334 cm⁻¹.", "On the zone's boundary, where a wave doubles the cell, the lowest mode at each point is 127 cm⁻¹ at L and 156 cm⁻¹ at X. The softest has 58% of its kinetic energy on Mg and 42% on Si, and moves the atoms mostly across the wavevector. Si moves furthest.", "The spectrum has no gap wider than 6 cm⁻¹.", "The mean frequency is 223 cm⁻¹. By element it is 212 for Mg and 244 for Si. At 298 K the root-mean-square displacement along one axis is 0.099 Å for Mg and 0.085 Å for Si.", "The zero-point energy is 41.5 meV per atom, and the vibrational free energy, with it, is 6 meV per atom at 298 K, −103 at 600 K and −306 at 1000 K. At 298 K the entropy is 25.6 and the heat capacity at constant volume 22.5 J/(K·mol of atoms), which is 90% of 3R. These leave out anharmonicity, thermal expansion and any part of the electrons or spins.", "Along (ζ, 0, 0), ζ = 0: 0 (×3), 257 (×3), 276 (×3); ζ = 1/4*: 58 (×2), 105, 246 (×2), 246, 282 (×2), 300; ζ = 1/2: 102 (×2), 192, 215, 229 (×2), 283 (×2), 330; ζ = 3/4*: 135 (×2), 175, 206 (×2), 252, 287 (×2), 332; ζ = 1: 156, 162 (×2), 180 (×2), 278, 292 (×2), 323.", "Along (ζ, ζ, 0), ζ = 0: as above; ζ = 1/4*: 81, 87, 136, 237, 239, 245, 278, 284, 314; ζ = 1/2: 131, 147, 201, 205, 221, 231, 282, 282, 320; ζ = 3/4*: 148, 169, 174, 177, 205, 282, 283, 289, 310; ζ = 1: 156, 162 (×2), 180 (×2), 278, 292 (×2), 323.", "Along (ζ, ζ, ζ), ζ = 0: as above; ζ = 1/8*: 53 (×2), 88, 248, 249 (×2), 278 (×2), 299; ζ = 1/4: 93 (×2), 166, 233, 238 (×2), 278 (×2), 324; ζ = 3/8*: 117 (×2), 211, 227 (×2), 230, 277 (×2), 317; ζ = 1/2: 127 (×2), 202, 221 (×2), 276, 279 (×2), 286."]}, "run_times": {"this_calculation": ["The learned potential PET-OMat, relaxation, and finite-displacement phonons in a supercell (192 atoms, 18 displacements): 23 s on 4 vCPUs (AMD EPYC).", "phonopy, phonon spectrum and thermal properties from given force constants (3 atoms): 2 s on 4 vCPUs (AMD EPYC).", "phonopy, phonon dispersion from given force constants (3 atoms): 2 s on 4 vCPUs (AMD EPYC).", "Together these used 1.8 vCPU-minutes."]}}